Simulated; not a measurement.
{"formula": "MgAgZn", "space_group": "P-6m2", "property": "relaxed structure and formation energy", "method": {"name": "r²SCAN", "program": "dft", "known_error": "On alloys and other crystals with few anions or none in our tests, it missed measured formation enthalpies by 0.05 eV per atom and volumes by 1.5% on average. Its competing phases and elements may have used any of our builds. Put on one zero, their energies agreed within 0.13 meV per atom in nine of ten, but about one magnetic run in fifty ended in another state."}, "notes": ["A learned potential took the relaxation's first steps, and DFT finished it. No distortion of lower symmetry was looked for, except any that an order of spins or orbitals brings, so the crystal may be unstable against one.", "The hull is built from a list of measured and predicted phases of these elements, in the same method. Most of those were relaxed by a learned potential and then loosely by DFT, which in a few left the potential's cell as it was.", "In our tests the cohesive energies of 22 transition metals missed by 0.4 eV per atom on average, and a compound carries its elements' errors in proportion.", "The states at the Fermi level are averaged over about 0.1 eV.", "The formation energy is relative to hcp Mg, fcc Ag and hcp Zn."], "structure": {"cell": {"a": 4.504, "c": 2.954}, "sites": [["Mg", "1a", 0, 0, 0], ["Ag", "1d", "1/3", "2/3", 0.5], ["Zn", "1f", "2/3", "1/3", 0.5]], "relaxed_in": "r²SCAN", "before_relaxation": {"source": "a calculated one from the Alexandria database", "space_group": "P-6m2", "cell": {"a": 4.548, "c": 3.002}, "sites": [["Mg", "1a", 0, 0, 0], ["Ag", "1d", "1/3", "2/3", 0.5], ["Zn", "1f", "2/3", "1/3", 0.5]]}}, "values": {"formation_energy_eV_per_atom": -0.121, "energy_above_hull_meV_per_atom": 49, "cohesive_energy_eV_per_atom": 2.14, "band_gap_eV": 0.0, "states_at_fermi_level_per_eV_per_atom": 0.26, "unenhanced_sommerfeld_coefficient_mJ_per_K2_per_mol_of_atoms": 0.61, "density_g_per_cm3": 6.32, "volume_Å3_per_atom": 17.3, "magnetic_order": "none", "dimensions_of_bonding": 3, "is_polar": false, "nearest_neighbours_Å": {"Ag–Zn": 2.6, "Mg–Mg": 2.95}, "neighbours": {"Mg": "2 Mg at 2.95 Å, 6 Ag at 2.99 Å and 6 Zn at 2.99 Å", "Ag": "3 Zn at 2.60 Å, 2 Ag at 2.95 Å and 6 Mg at 2.99 Å", "Zn": "3 Ag at 2.60 Å, 2 Zn at 2.95 Å and 6 Mg at 2.99 Å"}, "lowest_mixture_of_other_formulas": [{"formula": "Mg2AgZn3", "space_group": "R-3m", "share_of_atoms": 0.667, "formation_energy_eV_per_atom": -0.176, "structure_is_from": "Alexandria"}, {"formula": "MgAg3", "space_group": "Cmcm", "share_of_atoms": 0.222, "formation_energy_eV_per_atom": -0.13, "structure_is_by_analogy": true}, {"formula": "MgAg", "space_group": "Pm-3m", "share_of_atoms": 0.111, "formation_energy_eV_per_atom": -0.211, "structure_is_from": "the Materials Project"}], "energy_above_that_mixture_meV_per_atom": 49}, "notes_on_the_results": {"notes": ["Another structure of this formula, one built by analogy with a form of MgCuZn, in space group Imma, lies 49 meV per atom below the crystal. That structure has a formation energy of −0.170 eV per atom and 17.4 Å³ per atom, and is listed with 6 atoms in its primitive cell. On its own mesh of k-points, that structure's gap is zero in r²SCAN.", "No lower state came from starting with parallel spins."]}, "run_times": {"relaxation_and_ground_state": ["The learned potential PET-MAD, first guess at the structure, which DFT may not use (3 atoms): 9 s on 4 vCPUs (AMD EPYC).", "r²SCAN single point, 4 runs (3 atoms): from 5 s (768 k-points, light settings) to 9 s (768 k-points, spin-polarised, light settings) on 4 vCPUs (Intel Xeon), summing to 29 s.", "r²SCAN relaxation (3 atoms, 1,053 k-points, 4 steps): 9 s on 4 vCPUs (Intel Xeon).", "r²SCAN relaxation (3 atoms, 4,950 k-points, 5 steps): 13 s on 16 vCPUs (Intel Xeon).", "r²SCAN single point with band energies (3 atoms, 1,053 k-points, bands at 336 k-points): 10 s on 4 vCPUs (Intel Xeon).", "Together these used 7.3 vCPU-minutes."]}}